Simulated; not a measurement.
{"formula": "Ba2CoWO6", "space_group": "Fm-3m", "property": "refractive index and optical absorption", "method": {"name": "r²SCAN+U by independent particles, moved to HSE06's gap, without excitons, local fields, phonons or spin–orbit coupling", "program": "dft", "known_error": "We have no test on magnets, and in our tests on 54 other crystals with direct gaps over 1.2 eV, it missed the refractive index measured below the gap by 3% on average."}, "notes": ["In a magnet one shift for all transitions is crude, and those within an ion's own shell, which colour many such crystals, are missing. Its magnetic order, with its orbitals, has less symmetry than the given structure, and so adds to any difference between polarisations. Domains, or warmth, would average that part out. If p, d or f levels of W form a band edge, spin–orbit coupling mixes them, which can brighten a weak or forbidden transition, though not one that parity forbids, and can shrink the spread between polarisations.", "The onsets share the error of HSE06's gap. In our tests on 44 magnetic insulators of 3d metals, HSE06 missed the measured gap, mostly an edge of absorption, by 0.7 eV on average, and was usually too wide.", "The remaining notes are on the crystal's structure and ground state.", "In our tests on oxides, the gap in r²SCAN with a U missed measured ones by 0.5 eV on average, and was about as often too wide as too narrow.", "r²SCAN+U can choose the wrong magnetic order, or give one to a crystal that really has none."], "caution": "Some of these results are doubtful; see the notes after them.", "values": {"refractive_index_at_long_wavelengths": 2.18, "electronic_permittivity": 4.75, "refractive_index_at_589_nm": 2.25, "abbe_number": 22, "onset_of_direct_absorption_at_1_per_μm_eV": 3.86, "onset_above_band_gap_eV": 0.4, "onset_of_direct_absorption_at_10_per_μm_eV": 4.28, "direct_absorption_at_589_nm_per_μm": 0, "efficiency_of_an_ideal_solar_cell_0.5_μm_thick_by_direct_absorption_percent": 0.3}, "structure": {"cell": {"a": 8.125}, "sites": [["Ba", "8c", 0.25, 0.25, 0.25], ["Co", "4a", 0, 0, 0], ["W", "4b", 0.5, 0.5, 0.5], ["O", "24e", 0.2627, 0, 0]], "relaxed_in": "r²SCAN+U (U = 2.3 eV on Co and 3 eV on W)", "starting_structure": "a measured one from the Crystallography Open Database"}, "ground_state": {"method": "r²SCAN+U", "program": "dft", "energy_above_hull_meV_per_atom": 0, "magnetic_order": "antiferromagnetic"}, "notes_on_the_results": {"notes": ["Every transition is moved up by 0.74 eV, which makes the least direct gap 3.67 eV, as in HSE06. The band gap in HSE06 is 3.46 eV, and without phonons nothing is absorbed between the two.", "The transition across r²SCAN+U's least direct gap is forbidden or nearly so: its Kane energy 2|p|²/m is under 0.01 eV. The first transition at that point whose mean Kane energy is 1 eV or more lies 1.40 eV higher.", "Some polarisation reaches 1 per μm at 3.72 eV, and at 3.93 eV all of them do, a spread of 0.22 eV.", "Up to 11 eV, the mean ε₂, smoothed, has peaks of 9.4 at 5.9 eV and 5.2 at 10.4 eV.", "The order of its spins splits polarisations that the given structure makes alike, so the spread of the onsets is unsure, and the birefringence may owe something to that order."]}, "run_times": {"this_property": ["HSE06 single point with band energies, with its SCF unconverged, 2 runs (20 atoms, 30 k-points, bands at 4 k-points, spin-polarised): 52 s to 1.9 min each on 16 vCPUs (AMD EPYC).", "PBEsol+U single point, 2 runs (20 atoms, 15 k-points, spin-polarised): 10 to 15 s each on 4 vCPUs.", "PBEsol+U search for the lowest filling of the orbitals (20 atoms, 15 k-points, spin-polarised, light settings): 65 s on 4 vCPUs (AMD EPYC).", "HSE06 single point with band energies (20 atoms, 30 k-points, bands at 4 k-points, spin-polarised): 2.6 min on 16 vCPUs (AMD EPYC).", "r²SCAN+U single point with independent-particle optics, 2 runs (20 atoms, 200 k-points, spin-polarised): 58 s (1 k-point for the optics, 72 empty bands) and 19 min (99 empty bands) on 16 vCPUs (AMD EPYC).", "Together these used 7.0 vCPU-hours."]}}